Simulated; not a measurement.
{"formula": "Pd2Cu5Au", "space_group": "I4/mmm", "property": "electric field gradients and quadrupole couplings", "method": {"name": "r²SCAN", "program": "our DFT code", "known_error": "These runs use's own PAW data, which differ from the ground state's."}, "notes": ["The gradients are for atoms at rest. Vzz is the tensor's principal value of largest size. A coupling is the size of eQVzz/h, for the isotope's tabulated quadrupole moment Q (Stone, IAEA, INDC(NDS)-0833, 2021). A site's number counts its element's sites in the structure's order.", "Spin–orbit coupling is left out, which can move the gradients at and beside Au. In our tests it moved some heavy elements' by next to nothing, and Bi's in Bi₂Se₃ by over half.", "At Pd, Cu1 and Cu2, a coarser mesh of k-points may change the gradient by up to a quarter, or by 0.04 × 10²¹ V/m² where it is small."], "structure": {"cell": {"a": 5.454, "c": 7.103}, "sites": [["Pd", "4c", 0, 0.5, 0], ["Cu", "2a", 0, 0, 0], ["Cu", "8f", 0.25, 0.25, 0.25], ["Au", "2b", 0, 0, 0.5]], "relaxed_in": "r²SCAN", "starting_structure": "a calculated one from the Alexandria database"}, "values": {"sites": {"Pd": {"Vzz_1e21_V_per_m2": -2.84, "asymmetry": 0.22, "isotope": "105Pd", "quadrupole_coupling_size_MHz": 45.2, "highest_NQR_line_MHz": 13.4}, "Cu1": {"Vzz_1e21_V_per_m2": 2.82, "asymmetry": 0.0, "isotope": "63Cu", "quadrupole_coupling_size_MHz": 15.0, "highest_NQR_line_MHz": 7.5}, "Cu2": {"Vzz_1e21_V_per_m2": 2.13, "asymmetry": 0.27, "isotope": "63Cu", "quadrupole_coupling_size_MHz": 11.3, "highest_NQR_line_MHz": 5.73}, "Au": {"Vzz_1e21_V_per_m2": 13.3, "asymmetry": 0.0, "Vzz_axis": "along c", "isotope": "197Au", "quadrupole_coupling_size_MHz": 176, "highest_NQR_line_MHz": 88.2}}}, "ground_state": {"method": "r²SCAN", "program": "our DFT code", "energy_above_hull_meV_per_atom": 26, "magnetic_order": "none"}, "notes_on_the_results": {"notes": ["By Löwdin's projections in our DFT code, Au's d orbitals hold 9.72 electrons, and dxy + dx²−y² − (dxz + dyz)/2 − dz² is −0.01, with z along the axis of Vzz. These counts move charge from anions to cations, so they compare only between sites with like neighbours, and to about 0.03 electron. A positive imbalance makes Vzz more positive, but uneven p orbitals, which aren't counted, often outweigh it.", "The gradient at Pd is what is left of large parts that cancel. In our repeats of gradients over 0.3 × 10²¹ V/m² that passed our other checks, our DFT code's and VASP's sizes differed by over a quarter at 3 of 36 sites of Pd.", "The gradient at Au is less sure than the known error says. Those of linear gold(I) were 11 to 38% too small, and those of square-planar gold(III) up to 1.9 mm/s off, most of all where the measured one is near zero."]}, "run_times": {"this_property": ["Our DFT code, r²SCAN single point with electric field gradients (8 atoms, 16×16×16 k-mesh): 1.9 min on 4 vCPUs (Intel Xeon).", "Our DFT code, r²SCAN single point with electric field gradients on a coarser k-mesh as a check (8 atoms, 12×12×12 k-mesh): 19 s on 4 vCPUs (Intel Xeon).", "Our DFT code, r²SCAN single point (8 atoms, 10×10×10 k-mesh): 56 s on 4 vCPUs (Intel Xeon).", "Together these used 13 vCPU-minutes."]}}